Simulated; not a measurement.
{"formula": "C38H24Co2N6O10", "space_group": "P-1", "property": "band gap", "method": {"name": "HSE06, without phonons or spin–orbit coupling", "program": "dft", "known_error": "In our tests on 44 magnetic insulators of 3d metals, HSE06 missed the measured gap, mostly an edge of absorption, by 0.7 eV on average, and was usually too wide."}, "notes": ["The least direct gap is taken within one spin.", "Excitations within a partly filled d shell can absorb light far below this gap.", "Coordinates of k are in the reciprocal axes of the conventional cell.", "The remaining notes are on the crystal's structure and ground state.", "r²SCAN+rVV10 can choose the wrong magnetic order, or give one to a crystal that really has none."], "caution": "The crystal's structure or ground state is in some doubt; see the notes after the results.", "values": {"band_gap_eV": 3.33, "gap_type": "between opposite spins", "valence_top_at": "zone-boundary point k = (0.5, 0, −0.5)", "conduction_bottom_at": "zone-boundary point k = (0.5, 0, 0)", "least_direct_gap_eV": 3.35, "least_direct_gap_at": "zone-boundary point k = (0.5, 0, −0.5)"}, "structure": {"cell": {"a": 7.305, "b": 9.62, "c": 11.879, "alpha": 106.01, "beta": 103.98, "gamma": 90.88}, "sites": [["N", "2i", 0.1599, 0.2811, 0.2417], ["N", "2i", 0.211, 0.8464, 0.5451], ["N", "2i", 0.3101, 0.9032, 0.0537], ["H", "2i", 0.0257, 0.5929, 0.468], ["H", "2i", 0.1377, 0.9661, 0.3574], ["H", "2i", 0.1018, 0.1666, 0.3539], ["H", "2i", 0.1928, 0.4107, 0.9015], ["H", "2i", 0.2197, 0.7791, 0.5992], ["H", "2i", 0.2406, 0.4092, 0.1457], ["H", "2i", 0.3003, 0.6958, 0.0707], ["H", "2i", 0.3359, 0.3063, 0.534], ["H", "2i", 0.3457, 0.1155, 0.0523], ["H", "2i", 0.4231, 0.8021, 0.7499], ["H", "2i", 0.4814, 0.5654, 0.3192], ["H", "2i", 0.4714, 0.2369, 0.7241], ["Co", "2i", 0.0734, 0.8244, 0.9022], ["C", "2i", 0.0075, 0.6485, 0.3988], ["C", "2i", 0.0356, 0.2124, 0.7801], ["C", "2i", 0.0557, 0.1353, 0.8749], ["C", "2i", 0.0708, 0.8586, 0.3371], ["C", "2i", 0.0977, 0.4221, 0.7182], ["C", "2i", 0.0971, 0.7876, 0.4269], ["C", "2i", 0.1157, 0.3543, 0.8095], ["C", "2i", 0.1769, 0.5756, 0.7437], ["C", "2i", 0.1896, 0.2556, 0.3496], ["C", "2i", 0.2665, 0.3916, 0.2343], ["C", "2i", 0.3078, 0.98, 0.5918], ["C", "2i", 0.3218, 0.3373, 0.4519], ["C", "2i", 0.3646, 0.8058, 0.1148], ["C", "2i", 0.3903, 0.0394, 0.1035], ["C", "2i", 0.4007, 0.4788, 0.3325], ["C", "2i", 0.4313, 0.0141, 0.7185], ["C", "2i", 0.4306, 0.4541, 0.446], ["C", "2i", 0.4803, 0.9147, 0.784], ["C", "2i", 0.4908, 0.8428, 0.2275], ["O", "2i", 0.0574, 0.9991, 0.843], ["O", "2i", 0.0679, 0.2117, 0.9826], ["O", "2i", 0.1946, 0.6195, 0.6575], ["O", "2i", 0.2162, 0.6544, 0.8544], ["O", "2i", 0.3007, 0.0709, 0.5363]], "relaxed_in": "r²SCAN+rVV10", "starting_structure": "a measured one from the Crystallography Open Database"}, "ground_state": {"method": "r²SCAN+rVV10", "program": "dft", "energy_above_hull_meV_per_atom": 208, "band_gap_eV": 1.72, "magnetic_order": "ferromagnetic", "kind_of_order_is_decided_in_this_method": false}, "notes_on_the_results": {"notes": ["The valence top is in the majority spin, and the conduction bottom in the other.", "At their nearest, the two edges' k-points lie 0.28 Å⁻¹ apart.", "The remaining notes are on the crystal's structure and ground state.", "The magnetic order is undecided, since the lowest states are too close to rank with confidence.", "The gap depends on the order: in r²SCAN+rVV10 and on the same k-points, another state, with opposed spins and no net moment, has a gap that is 0.05 eV wider."]}, "run_times": {"this_property": ["HSE06 single point with band energies (80 atoms, 12 k-points, bands at 9 k-points, spin-polarised): 2.1 min on 32 vCPUs (AMD EPYC)."]}}